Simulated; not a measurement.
{"formula": "K4CrO4", "space_group": "P-1", "property": "Bader charges", "method": {"name": "r²SCAN+U (U = 1 eV on Cr), with Bader's analysis of the density", "program": "our DFT code", "known_error": "In our tests on over 100 crystals, our DFT code's and VASP's mean charges of an element differed by 0.01 e in the median, and by about 0.3 e at most, in perchlorates, where our DFT code's match a calculation with all the electrons."}, "notes": ["A Bader charge is not an oxidation state: in a salt it's usually smaller, and in an alloy it also counts how the atoms share the space.", "Our own script averages the atoms' charges, and gives any maximum of the density on a bond between two like atoms of a non-metal or metalloid to those atoms.", "The remaining notes are on the crystal's structure and ground state.", "In our tests on oxides, the gap in r²SCAN with a U missed measured ones by 0.5 eV on average, and was about as often too wide as too narrow.", "r²SCAN+U can choose the wrong magnetic order, or give one to a crystal that really has none."], "caution": "The crystal's structure or ground state is in some doubt; see the notes after the results.", "values": {"mean_charges_e": {"K": 0.82, "Cr": 1.91, "O": -1.3}, "mean_basin_volumes_Å3": {"K": 20.0, "Cr": 8.8, "O": 18.7}}, "structure": {"cell": {"a": 6.324, "b": 6.435, "c": 9.236, "alpha": 72.75, "beta": 80.39, "gamma": 67}, "sites": [["K", "2i", 0.2189, 0.4629, 0.1249], ["K", "2i", 0.2449, 0.9247, 0.3472], ["K", "2i", 0.2512, 0.2719, 0.5397], ["K", "2i", 0.2789, 0.0038, 0.9418], ["Cr", "2i", 0.2649, 0.6562, 0.747], ["O", "2i", 0.0459, 0.7898, 0.8772], ["O", "2i", 0.1061, 0.6736, 0.5989], ["O", "2i", 0.4341, 0.3628, 0.8378], ["O", "2i", 0.4418, 0.8292, 0.6864]], "relaxed_in": "r²SCAN+U (U = 1 eV on Cr)", "starting_structure": "a calculated one from the Materials Project"}, "ground_state": {"method": "r²SCAN+U", "program": "our DFT code", "energy_above_hull_meV_per_atom": 0, "magnetic_order": "ferromagnetic", "kind_of_order_is_decided_in_this_method": false}, "notes_on_the_results": {"notes": ["The remaining notes are on the crystal's structure and ground state.", "The magnetic order is undecided, since the lowest states are too close to rank with confidence."]}, "run_times": {"this_property": ["Our DFT code, r²SCAN+U single point with Bader charges (18 atoms, 140 k-points, spin-polarised): 88 s on 16 vCPUs (Intel Xeon)."]}}